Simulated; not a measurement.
{"formula": "RbF", "space_group": "Fm-3m", "property": "the gap and the moments in a hybrid functional", "method": {"name": "a hybrid functional, starting from the crystal as relaxed in r²SCAN", "program": "dft", "settings": {"hybrid": "r2SCANh"}, "run_in": "r²SCANh", "as_run": ["The DFT code calculated the crystal as relaxed in r²SCAN, with no atom moved, in r²SCANh, which has 10% exact exchange at every range, with the rest of exchange and correlation from r²SCAN."], "in_general": "Bands and any moments are made self-consistent in the hybrid from the ground state's magnetic order, with atoms held and without spin–orbit coupling. The less a crystal screens, the more exact exchange it needs. In our tests against 125 nonmagnetic solids' measured gaps, HSE06 was mostly nearer where PBE0 gave under 5 eV, which averaged 0.5 too wide. PBE0 was nearer above. Beyond 6.5 eV both fell short. The DFT code gives the levels and the moments, and our own scripts find the band edges among them."}, "notes": ["The DFT code calculated the crystal as relaxed in r²SCAN, with no atom moved, in r²SCANh, which has 10% exact exchange at every range, with the rest of exchange and correlation from r²SCAN."], "structure": {"cell": {"a": 5.636}, "sites": [["Rb", "4a", 0, 0, 0], ["F", "4b", 0.5, 0.5, 0.5]], "relaxed_in": "r²SCAN", "starting_structure": "a measured one from the Crystallography Open Database"}, "values": {"band_gap_by_r²SCANh_in_eV": 7.33}, "notes_on_the_results": {"notes": ["Band gap (r²SCANh): 7.33 eV, indirect, from X to Γ. The least direct gap is 7.45 eV, at Γ. r²SCAN's own gap is 6.37 eV, and its least direct gap is 6.47 eV."]}, "run_times": {"this_calculation": ["r²SCANh single point with band energies (2 atoms, 5×5×5 k-mesh, bands at 3 k-points): 5 s on 16 vCPUs (AMD EPYC)."]}}